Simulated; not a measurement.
{"fragment": "AlH2(dmap)", "formula": "AlC5H14NO", "abbreviations": {"dmap": "1-dimethylamino-2-propoxide, C5H12NO"}, "face": "θ-CuAl₂(001)", "about": "Part of a network of reactions for the thermal atomic layer deposition of CuAl2 on itself. The slab was cut from the crystal at rev-vdW-DF2's lattice (a = 6.044, c = 4.870 Å), and is 7.1 Å thick, with its lowest 55% of atoms held and Al outermost. In rev-vdW-DF2 it had the lowest surface energy of 29 endings of 9 low-index faces that aren't polar, each in its smallest cell, at chemical potentials midway between those of the film's equilibria with its two neighbouring solids. In rev-vdW-DF2's tests of this slab with Cl, CO and an adatom, a finer k-mesh than the energies' moved an energy of adsorption by up to 0.07 eV (5.8%), a wider cell (where the site was the same) by 0.02 eV (1.8%), and more held layers by 0.10 eV (8.0%), where the percentages are of those energies' mean size. The film is taken to be this form of the crystal, though it may grow in another, or be amorphous.", "method": "Plane-wave PAW DFT. rev-vdW-DF2 made the structures and vibrations, from starts that learned potentials proposed, and r²SCAN+rVV10, optB88-vdW and RPBE are single points on those structures. optB88-vdW is close kin to rev-vdW-DF2, so their agreement shows little, and RPBE has no dispersion, so it binds large fragments too weakly. A star marks what is adsorbed. Each fragment is alone in its cell on a clean face, where a film that grows is crowded and rough. Energies are electronic, with no zero-point energy unless they say so. The slab is Al64Cu24, with its lowest 48 atoms held, in a cell of 1.46 nm² by 25 Å, with a dipole correction. Its k-mesh is 3×3 for structures and 3×3 for energies, which are extrapolated from a Gaussian smearing of 0.2 eV. Each energy had a search for lower electronic states. rev-vdW-DF2's also tested for a magnet, and the other methods have spin only where it found one. Free molecules and solids were relaxed in rev-vdW-DF2 too, in cells and meshes of their own, and each method has one cutoff for them and the slab. Atoms count as bonded within 1.22 times the sum of their covalent radii plus 0.1 Å, and hollows of different stacking aren't told apart. Wavenumbers are with the slab held still, so by the reduced mass the stretch of a bond to one of its atoms is too low, by up to about half where that atom is much the lighter.", "search": "The learned potential PET-MAD relaxed 112 starts, which were made by docking it at random sites. It then tried 96 changes to the lowest. Another learned potential relaxed 144 more starts. DFT relaxed 4 of the proposed structures.", "known_errors": ["Against 9 binding energies of H, O and small molecules on Ru, Rh and Ir, derived from measurements, the mean absolute error was 0.33 eV (29% of the mean size) in rev-vdW-DF2, 0.49 (43%) in r²SCAN+rVV10, 0.33 (29%) in optB88-vdW and 0.29 (25%) in RPBE. In rev-vdW-DF2, all of them were too strong. RPBE's error is mostly that of NH₃ and two alkanes, which it binds too weakly or not at all. In rev-vdW-DF2, 7 differences between them of over 0.2 eV (0.61 on average) were 25% off, and 100% had the right sign. So rev-vdW-DF2 missed our pass mark (0.2 eV and 25%, with differences under 50% off and 85% right in sign). Trends between faces are barely tested. No measured case had a halogen, a precursor or a large ligand, or was on Mo or a compound.", "In all 26 whole reactions that were checked against tabulated enthalpies (of metal halides, carbonyls and RuO₄), all four methods put the way from the gaseous precursor to the film too far uphill, by a mean 1.6 to 1.9 eV a molecule (47% to 57% of the mean size). Their spread doesn't show this error, and how it's shared among the steps is unknown.", "A random 75 early fragments were searched again, about three times as hard and from another seed. In rev-vdW-DF2 that found a state over 0.1 eV lower (3% of a mean formation energy) in 6 of them, by at most 0.8 eV. The larger ones among them had had about 50 to 65 starts on PET-MAD, where later ones have 112."], "first_starts_that_became_something_else_on_PET-MAD": {"AlH(dmap)* + H*": 11}, "adsorption_energy_eV": {"reaction": "AlH2(dmap)(g) → AlH2(dmap)*", "rev-vdW-DF2": -2.26, "r²SCAN+rVV10": -2.53, "optB88-vdW": -2.3, "RPBE": -1.16, "range": "1.37 eV, 66% of their mean size (0.27 eV without RPBE)", "signs": "agree"}, "formation_energy_eV": {"reaction": "Al(solid) + 5 CH4(g) + H2O(g) + NH3(g) → AlH2(dmap)* + 5.5 H2(g)", "rev-vdW-DF2": 1.47, "r²SCAN+rVV10": 1.77, "optB88-vdW": 1.16, "RPBE": 3.93, "range": "2.77 eV, 133% of their mean size (0.61 eV without RPBE)", "signs": "agree"}, "desorption": {"about": "Whole, by detailed balance with an ideal gas, assuming that every collision sticks with no barrier, on 15 sites a nm². It may react sooner. The adsorbate's atoms vibrate harmonically on a rigid slab, with imaginary modes and those under 50 cm⁻¹ raised to that, which understates the entropy of what is loosely bound.", "°C": [200, 300, 400], "rev-vdW-DF2_zero_point_change_on_adsorbing_eV": 0.05, "free_energy_of_adsorption_at_10_Pa_eV": {"rev-vdW-DF2": [-0.77, -0.47, -0.17], "r²SCAN+rVV10": [-1.03, -0.73, -0.44], "optB88-vdW": [-0.81, -0.51, -0.21], "RPBE": [0.33, 0.63, 0.92]}, "log10_rate_constant_per_s": {"rev-vdW-DF2": [-4.3, -0.3, 2.5], "r²SCAN+rVV10": [-7.2, -2.6, 0.5], "optB88-vdW": [-4.7, -0.6, 2.2], "RPBE": [7.3, 9.3, 10.7], "range": [14.5, 11.9, 10.2], "range_without_RPBE": [2.9, 2.3, 2.0]}}, "in_rev-vdW-DF2": {"bonded": "Al to 4 Al and 1 Cu; O to 1 Al; H to 1 Al (×2)", "bonds_to_the_slab_Å": {"Al1–Cu(s)": [2.61], "Al1–Al(s)": [2.61, 2.79, 2.83, 2.94], "O8–Al(s)": [1.88], "H21–Al(s)": [1.73], "H22–Al(s)": [1.71]}, "own_bonds_Å": {"C2–C6": 1.52, "Al1–O8": 1.89, "C6–O8": 1.44, "C6–C9": 1.53, "Al1–N12": 2.11, "C9–N12": 1.49, "N12–C13": 1.48, "N12–C17": 1.48, "Al1–H21": 1.82, "Al1–H22": 1.84}, "bader_charge_e": -0.84, "bader_charges_e": {"Al1": 1.78, "C2": 0.02, "C6": 0.49, "O8": -1.44, "C9": 0.29, "N12": -1.1, "C13": 0.29, "C17": 0.29}, "work_function_eV": {"clean": 4.06, "with_it": 2.78}, "d_band_centre_of_the_bonded_atoms_when_clean_eV": -3.8, "largest_move_of_a_slab_atom_Å": 0.43, "wavenumbers_cm-1": "35 63 71 128 139 156 164 198 238 241 254 274 297 306 350 395 415 472 489 515 584 620 662 817 850 905 920 981 983 1003 1042 1055 1070 1082 1113 1164 1173 1230 1261 1293 1313 1341 1353 1360 1390 1411 1426 1428 1430 1437 1441 1449 1453 1458 2874 2917 2921 2926 2930 2987 3003 3008 3010 3011 3039 3053", "poses_and_their_eV_above_it_on_the_structures_mesh": [["Al to 4 Al and 1 Cu; O to 1 Al; H to 1 Al (×2)", 0.0], ["Al to 4 Al and 1 Cu; O to 1 Al; H to 1 Al (×2)", 0.03], ["Al to 4 Al and 1 Cu; O to 1 Al; H to 1 Al (×2)", 0.06]], "structure_Å": "Al1 0.00 0.00 1.67; C2 2.50 -2.80 3.44; H3 2.57 -3.17 4.48; H4 2.54 -3.67 2.77; H5 3.36 -2.16 3.22; C6 1.20 -2.04 3.24; H7 0.34 -2.71 3.41; O8 1.11 -1.52 1.91; C9 1.13 -0.82 4.16; H10 1.05 -1.11 5.22; H11 2.05 -0.23 4.02; N12 -0.02 0.06 3.77; C13 -1.30 -0.46 4.32; H14 -2.12 0.14 3.91; H15 -1.29 -0.39 5.42; H16 -1.45 -1.50 4.01; C17 0.19 1.44 4.26; H18 1.12 1.84 3.83; H19 0.25 1.45 5.36; H20 -0.65 2.07 3.93; H21 1.49 1.04 1.71; H22 -1.40 -1.19 1.75; Cu(s) 0.10 -0.19 -0.93; Al(s) -2.02 -1.18 0.15; Al(s) -1.16 1.90 0.31; Al(s) 1.12 -2.28 0.19; Al(s) 2.20 0.90 0.14"}, "run_times": ["a search for a fragment's poses with the learned potential PET-MAD (110 atoms): 1,137 s on 16 vCPUs (AMD EPYC).", "relaxations with a learned potential, and not DFT (110 atoms): 29 s on one shared H100.", "rev-vdW-DF2 relaxation of a slab, 5 runs (88 to 110 atoms): 45 to 490 s each on 16 vCPUs (AMD EPYC).", "rev-vdW-DF2 single point on a slab, with a search for lower electronic states, 3 runs (88 to 110 atoms): 29 to 243 s each on 16 vCPUs (AMD EPYC).", "r²SCAN+rVV10 single point on a slab, with a search for lower electronic states, 2 runs (88 to 110 atoms): 112 to 225 s each on 16 vCPUs (AMD EPYC).", "optB88-vdW single point on a slab, with a search for lower electronic states, 2 runs (88 to 110 atoms): 32 to 101 s each on 16 vCPUs (AMD EPYC).", "RPBE single point on a slab, with a search for lower electronic states, 2 runs (88 to 110 atoms): 34 to 50 s each on 16 vCPUs (AMD EPYC).", "rev-vdW-DF2 force constants of an adsorbate by finite differences in the DFT code, 4 runs (110 atoms): 880 to 1,604 s each on 16 vCPUs (AMD EPYC)."]}